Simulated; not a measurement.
{"material": "Cu₂Sb on ZnO(0001)", "family": "contacts to zinc oxide and gallium oxide", "design": {"semiconductor": "ZnO", "face": "(0001)", "contact": "Cu2Sb"}, "name": "Cu₂Sb on ZnO(0001)", "semiconductor": "ZnO", "semiconductor_face": "(0001)", "contact": "Cu2Sb", "contact_structure": "relaxed from COD 9008317", "contact_space_group": "P4/nmm", "spin": "none, so any magnetic order is left out", "terminating_element": null, "segregated_element": null, "method": "Periodic cells of alternating semiconductor and contact, each with two interfaces and its own orientation of the contact, which takes the strain. The learned potential PET-MAD chose each cell's endings and arrangement. Our DFT code then relaxed all but the semiconductor's middle in r²SCAN (PAW, 480 eV). A barrier joins r²SCAN's Fermi level to the bulk's HSE06 band edges through the electrostatic potential in that middle, with spin–orbit coupling in the valence edge. It is the named face's, and the interface energy is the mean of that face's and the opposite one's. The interface energy is against the bulk semiconductor and the strained contact, whose strain energy is the learned potential's, at the chemical potentials given, which are in the middle of any range that is left free, and against the pure element for any added atoms. That with no reservoir has each cell at the potentials that favour it least, of those that the two crystals allow. A relaxation has settled once its forces are under 0.12 eV/Å and the next step promises under 0.03 eV, or once they are under 0.35 eV/Å and two steps have gained under 0.03 eV.", "check_against_measurements": {"summary": "This method failed its comparison with measurements on such contacts. Against published electron barriers of 28 contacts on ZnO and β-Ga₂O₃, it was 0.57 eV off (root mean square), and 0.28 eV too low on average. The difference between two contacts was 0.75 eV off, which is worse than the 0.25 eV of predicting none, as it makes barriers vary with the metal far more than measured ones do. Compounds and interface energies are unchecked. That comparison came before the search was made to favour stoichiometric faces, and a rerun of most of its cases was still worse than predicting none. The calculated gaps of ZnO and β-Ga₂O₃ are only 2.50 and 4.19 eV, against a measured 3.35 (as quoted in Allen's thesis, University of Canterbury, 2008) and 4.88 (as quoted by Mock et al., Physical Review B 96, 245205, 2017), so hole barriers are probably too low. So these values are this method's, and aren't known to be a real contact's.", "properties": {}}, "notes": ["with one cell, the barrier is that of the arrangement found, and another search could give a different one", "on this polar face the barrier is rough, as the potential's slope in the semiconductor's middle is followed in a straight line to the face", "every interface is clean and at 0 K; the search lets the outer 3 to 4 Å of each crystal mix, which for a reactive metal can take up most or all of the contact, as that may be only 11 Å thick", "the search is short and can miss the lowest arrangement, and the barriers have no image lowering or band bending", "the k-mesh is shifted to leave out the zone's centre, so states at a band's very edge aren't sampled; a negative barrier means that the Fermi level lies in the band, and its size is rough", "VASP supplied the band edges' small steps from the k-mesh to the true extrema, and the spin–orbit shift", "in choosing the cells, any more or less O than a stoichiometric face has was priced at whichever end of the semiconductor's range of chemical potentials favours it least", "the search could add or remove outer atoms, so the element that meets the contact needn't be the one that usually ends this face"], "caution": "Some of these results are doubtful; see the notes after them.", "electron_barrier_eV": -0.49, "hole_barrier_eV": 2.99, "hse06_band_gap_eV": 2.5, "interface_energy_J_per_m2": 0.93, "interface_energy_with_no_reservoir_J_per_m2": 0.93, "values_are": "means over the cells", "cells_without_a_result": 0, "barrier_standard_error_eV": 0.27, "barrier_standard_error_is": "from the 0.27 eV by which such a contact's cells usually scatter", "chemical_potentials_against_the_elements_eV": {"Zn": -1.64, "O": -1.64, "Cu": 0.03, "Sb": 0.03}, "cells": [{"contact_face": "(001)", "contact_strains_percent": [-0.9, -4.7], "area_angstrom2": 45.4, "formula": "Cu30O45Sb15Zn45", "electron_barrier_eV": -0.49, "hole_barrier_eV": 2.99, "interface_energy_J_per_m2": 0.93, "rough_electron_barrier_at_the_opposite_face_eV": 0.51, "k_mesh": [6, 4, 1], "largest_force_eV_per_angstrom": 0.066, "relaxation_settled": true, "thickest_mixed_layer_angstrom": 0.0, "contact_atoms": 45, "contact_atoms_over_3.6_angstrom_from_the_semiconductors": 36, "structure_from_the_learned_potential": {"lattice_angstrom": [[0.0, 5.61, 0.0], [-8.097, -2.805, 0.0], [1.294, 2.987, 40.039]], "species": ["Sb", "Sb", "Sb", "Cu", "Cu", "Cu", "Cu", "Cu", "Cu", "Cu", "Cu", "O", "O", "O", "O", "O", "Zn", "Zn", "Zn", "Zn", "Zn", "O", "O", "O", "O", "O", "Zn", "Zn", "Zn", "Zn", "Zn", "O", "O", "O", "O", "O", "Zn", "Zn", "Zn", "Zn", "Zn", "O", "O", "O", "O", "O", "Zn", "Zn", "Zn", "Zn", "Zn", "O", "O", "O", "O", "O", "Zn", "Zn", "Zn", "Zn", "Zn", "O", "O", "O", "O", "O", "Zn", "Zn", "Zn", "Zn", "Zn", "O", "O", "O", "O", "O", "Zn", "Zn", "Zn", "Zn", "Zn", "O", "O", "O", "O", "O", "Zn", "Zn", "Zn", "Zn", "Zn", "O", "O", "O", "O", "Zn", "Zn", "O", "Zn", "Zn", "Zn", "Sb", "Sb", "Sb", "Cu", "Cu", "Cu", "Cu", "Cu", "Cu", "Cu", "Cu", "Cu", "Cu", "Sb", "Sb", "Sb", "Sb", "Sb", "Sb", "Cu", "Cu", "Cu", "Cu", "Cu", "Cu", "Cu", "Cu", "Cu", "Cu", "Cu", "Cu", "Sb", "Sb", "Sb"], "cartesian_positions_angstrom": [[-7.769, -1.424, -14.369], [-5.178, 1.5, -14.35], [-2.422, 4.246, -14.316], [-5.124, -1.312, -14.223], [-7.817, 1.382, -14.214], [-2.422, 1.437, -14.178], [-6.474, 0.014, -12.613], [-3.737, 0.085, -12.585], [-1.12, 2.796, -12.587], [-0.883, 0.006, -12.57], [-3.952, 2.886, -12.564], [-4.79, 2.808, -10.791], [-0.065, -0.008, -10.788], [-6.479, -0.002, -10.711], [-3.263, -0.007, -10.708], [-1.592, 2.792, -10.708], [-6.474, 1.918, -10.236], [-4.875, -0.968, -10.091], [-8.078, -0.976, -10.088], [-3.209, 1.848, -10.07], [-1.651, 4.648, -10.07], [-6.476, 1.888, -8.23], [-4.863, -0.936, -8.132], [-8.091, -0.938, -8.13], [-3.236, 1.868, -8.116], [-1.621, 4.671, -8.117], [-6.477, 0.034, -7.533], [-4.876, 2.798, -7.514], [-8.079, 2.795, -7.514], [-3.246, -0.007, -7.488], [-1.613, 2.797, -7.488], [-6.478, 0.008, -5.555], [-3.241, 0.0, -5.522], [-4.864, 2.804, -5.543], [0.005, -0.001, -5.543], [-1.617, 2.805, -5.522], [0.008, 1.869, -4.908], [-4.866, -0.936, -4.908], [-6.478, 1.868, -4.901], [-1.616, 4.678, -4.904], [-3.243, 1.873, -4.904], [0.0, 1.87, -2.929], [-4.858, -0.935, -2.929], [-6.478, 1.87, -2.929], [-1.619, 4.675, -2.929], [-3.239, 1.87, -2.929], [-6.478, 0.0, -2.296], [-3.239, 0.0, -2.296], [-4.858, 2.805, -2.296], [0.0, 0.0, -2.296], [-1.619, 2.805, -2.296], [-6.478, 0.0, -0.316], [-3.239, 0.0, -0.316], [-4.858, 2.805, -0.316], [0.0, 0.0, -0.316], [-1.619, 2.805, -0.316], [0.0, 1.87, 0.316], [-4.858, -0.935, 0.316], [-6.478, 1.87, 0.316], [-1.619, 4.675, 0.316], [-3.239, 1.87, 0.316], [0.0, 1.87, 2.296], [-4.858, -0.935, 2.296], [-6.478, 1.87, 2.296], [-1.619, 4.675, 2.296], [-3.239, 1.87, 2.296], [-6.478, 0.0, 2.929], [-3.239, 0.0, 2.929], [-4.858, 2.805, 2.929], [0.0, 0.0, 2.929], [-1.619, 2.805, 2.929], [-6.476, 0.006, 4.915], [-3.237, 0.007, 4.931], [-4.859, 2.804, 4.925], [0.003, -0.0, 4.925], [-1.62, 2.812, 4.931], [0.006, 1.871, 5.498], [-4.863, -0.934, 5.5], [-6.477, 1.867, 5.519], [-1.617, 4.682, 5.517], [-3.241, 1.877, 5.517], [-8.081, -0.932, 7.501], [-4.869, -0.933, 7.504], [-6.475, 1.858, 7.526], [-1.616, 4.692, 7.537], [-3.237, 1.887, 7.535], [-1.59, 2.806, 8.062], [-3.264, 0.002, 8.061], [-4.874, 2.82, 8.097], [-8.076, -2.788, 8.095], [-6.476, -0.008, 8.134], [-3.274, 0.029, 10.097], [-1.581, 2.835, 10.096], [-4.87, 2.813, 10.116], [-8.083, -2.789, 10.114], [-3.22, 1.908, 10.522], [-1.633, 4.715, 10.51], [-6.478, -0.041, 10.137], [-6.48, 1.851, 10.734], [-4.883, -0.945, 10.857], [0.023, 1.863, 10.874], [-1.122, 1.578, 13.316], [-3.836, -1.227, 13.324], [-6.524, 1.622, 13.359], [-6.528, -1.185, 13.533], [-2.485, 0.189, 15.076], [-2.471, 2.994, 15.077], [-7.926, 0.249, 15.115], [-5.131, 0.249, 15.117], [-7.92, -2.645, 15.124], [-5.136, 2.964, 15.126], [-1.13, 1.599, 16.76], [-6.529, 1.602, 16.785], [-3.831, -1.206, 16.76], [-3.808, 1.604, 16.994], [-1.151, 4.409, 16.991], [-6.528, -1.194, 16.988], [-1.123, 1.615, 19.452], [-6.523, 1.618, 19.455], [-3.829, -1.19, 19.448], [-3.821, 1.614, 19.652], [-1.126, 4.422, 19.644], [-6.527, -1.183, 19.645], [-2.474, 0.203, 21.329], [-7.881, 0.219, 21.329], [-5.176, 3.02, 21.32], [-2.471, 3.024, 21.325], [-7.882, -2.594, 21.326], [-5.176, 0.211, 21.327], [-1.13, 1.613, 23.042], [-6.533, 1.623, 23.03], [-3.822, -1.202, 23.041], [-3.826, 1.619, 23.17], [-1.129, 4.421, 23.206], [-6.527, -1.194, 23.173]]}, "structure_relaxed_in_r2scan": {"lattice_angstrom": [[0.0, 5.61, 0.0], [-8.097, -2.805, 0.0], [1.297, 2.98, 40.063]], "species": ["Sb", "Sb", "Sb", "Cu", "Cu", "Cu", "Cu", "Cu", "Cu", "Cu", "Cu", "O", "O", "O", "O", "O", "Zn", "Zn", "Zn", "Zn", "Zn", "O", "O", "O", "O", "O", "Zn", "Zn", "Zn", "Zn", "Zn", "O", "O", "O", "O", "O", "Zn", "Zn", "Zn", "Zn", "Zn", "O", "O", "O", "O", "O", "Zn", "Zn", "Zn", "Zn", "Zn", "O", "O", "O", "O", "O", "Zn", "Zn", "Zn", "Zn", "Zn", "O", "O", "O", "O", "O", "Zn", "Zn", "Zn", "Zn", "Zn", "O", "O", "O", "O", "O", "Zn", "Zn", "Zn", "Zn", "Zn", "O", "O", "O", "O", "O", "Zn", "Zn", "Zn", "Zn", "Zn", "O", "O", "O", "O", "Zn", "Zn", "O", "Zn", "Zn", "Zn", "Sb", "Sb", "Sb", "Cu", "Cu", "Cu", "Cu", "Cu", "Cu", "Cu", "Cu", "Cu", "Cu", "Sb", "Sb", "Sb", "Sb", "Sb", "Sb", "Cu", "Cu", "Cu", "Cu", "Cu", "Cu", "Cu", "Cu", "Cu", "Cu", "Cu", "Cu", "Sb", "Sb", "Sb"], "cartesian_positions_angstrom": [[-7.767, -1.416, -14.36], [-5.185, 1.482, -14.342], [-2.427, 4.245, -14.318], [-5.118, -1.326, -14.234], [-7.83, 1.388, -14.218], [-2.427, 1.436, -14.184], [-6.477, 0.008, -12.613], [-3.738, 0.08, -12.586], [-1.124, 2.798, -12.587], [-0.904, 0.016, -12.57], [-3.941, 2.883, -12.57], [-4.782, 2.811, -10.779], [-0.07, -0.007, -10.778], [-6.478, 0.0, -10.696], [-3.262, -0.008, -10.69], [-1.585, 2.791, -10.685], [-6.473, 1.922, -10.258], [-4.873, -0.963, -10.099], [-8.075, -0.975, -10.094], [-3.207, 1.848, -10.079], [-1.647, 4.646, -10.074], [-6.475, 1.889, -8.228], [-4.862, -0.936, -8.123], [-8.09, -0.94, -8.12], [-3.235, 1.868, -8.109], [-1.622, 4.671, -8.106], [-6.476, 0.036, -7.542], [-4.875, 2.797, -7.523], [-8.077, 2.794, -7.521], [-3.245, -0.006, -7.495], [-1.611, 2.797, -7.494], [-6.477, 0.009, -5.553], [-3.241, -0.001, -5.518], [-4.863, 2.804, -5.54], [0.006, -0.002, -5.539], [-1.616, 2.804, -5.518], [0.009, 1.869, -4.914], [-4.866, -0.936, -4.914], [-6.477, 1.868, -4.906], [-1.615, 4.678, -4.909], [-3.243, 1.873, -4.909], [0.0, 1.87, -2.929], [-4.858, -0.935, -2.929], [-6.478, 1.87, -2.929], [-1.619, 4.675, -2.929], [-3.239, 1.87, -2.929], [-6.478, 0.0, -2.296], [-3.239, 0.0, -2.296], [-4.858, 2.805, -2.296], [0.0, 0.0, -2.296], [-1.619, 2.805, -2.296], [-6.478, 0.0, -0.316], [-3.239, 0.0, -0.316], [-4.858, 2.805, -0.316], [0.0, 0.0, -0.316], [-1.619, 2.805, -0.316], [0.0, 1.87, 0.316], [-4.858, -0.935, 0.316], [-6.478, 1.87, 0.316], [-1.619, 4.675, 0.316], [-3.239, 1.87, 0.316], [0.0, 1.87, 2.296], [-4.858, -0.935, 2.296], [-6.478, 1.87, 2.296], [-1.619, 4.675, 2.296], [-3.239, 1.87, 2.296], [-6.478, 0.0, 2.929], [-3.239, 0.0, 2.929], [-4.858, 2.805, 2.929], [0.0, 0.0, 2.929], [-1.619, 2.805, 2.929], [-6.476, 0.006, 4.906], [-3.237, 0.007, 4.918], [-4.86, 2.806, 4.913], [0.004, 0.001, 4.913], [-1.62, 2.813, 4.917], [0.006, 1.874, 5.507], [-4.862, -0.932, 5.512], [-6.476, 1.868, 5.528], [-1.617, 4.684, 5.525], [-3.24, 1.879, 5.524], [-8.08, -0.929, 7.494], [-4.867, -0.931, 7.5], [-6.472, 1.86, 7.52], [-1.616, 4.698, 7.526], [-3.234, 1.893, 7.523], [-1.588, 2.812, 8.082], [-3.262, 0.01, 8.083], [-4.87, 2.821, 8.119], [-8.074, -2.785, 8.11], [-6.475, -0.006, 8.152], [-3.27, 0.042, 10.1], [-1.571, 2.845, 10.097], [-4.862, 2.808, 10.12], [-8.076, -2.792, 10.11], [-3.204, 1.92, 10.576], [-1.632, 4.725, 10.538], [-6.474, -0.037, 10.141], [-6.473, 1.852, 10.764], [-4.872, -0.941, 10.854], [0.028, 1.861, 10.871], [-1.15, 1.568, 13.298], [-3.827, -1.231, 13.314], [-6.532, 1.611, 13.386], [-6.54, -1.193, 13.528], [-2.492, 0.186, 15.093], [-2.476, 2.989, 15.084], [-7.948, 0.234, 15.12], [-5.121, 0.23, 15.114], [-7.943, -2.643, 15.12], [-5.134, 2.965, 15.126], [-1.141, 1.596, 16.786], [-6.533, 1.597, 16.785], [-3.83, -1.217, 16.785], [-3.826, 1.6, 16.981], [-1.144, 4.404, 16.984], [-6.533, -1.204, 16.97], [-1.125, 1.618, 19.477], [-6.53, 1.611, 19.472], [-3.838, -1.194, 19.476], [-3.827, 1.613, 19.646], [-1.131, 4.415, 19.643], [-6.534, -1.187, 19.637], [-2.478, 0.206, 21.34], [-7.882, 0.217, 21.346], [-5.182, 3.018, 21.334], [-2.476, 3.02, 21.33], [-7.884, -2.593, 21.326], [-5.18, 0.209, 21.326], [-1.128, 1.617, 23.05], [-6.537, 1.632, 23.038], [-3.826, -1.207, 23.049], [-3.835, 1.617, 23.188], [-1.134, 4.422, 23.217], [-6.523, -1.192, 23.196]]}}], "notes_on_the_results": {"notes": ["at electron barriers under 0.37 eV the Fermi level is inside r²SCAN's own conduction band, whose electrons may hold the barrier up"]}, "run_times": ["structure search with the learned potential PET-MAD (135 atoms): 673 s on 16 vCPUs (AMD EPYC).", "r²SCAN relaxation in our DFT code (135 atoms): 149 s on 16 vCPUs (Intel Xeon).", "r²SCAN single point in our DFT code (135 atoms): 1,600 s on 16 vCPUs (Intel Xeon)."]}